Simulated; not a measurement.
{"title": "FNO replacing OH on (*O)₂Si(OH)₂, on α-quartz SiO₂(0001) with 9.7 geminal silanols per nm²", "sort": "exchange of an end group", "process": "chemical etching, by neutral molecules or atoms in a vacuum, with no ions, light or solvent", "equation": "(*O)₂Si(OH)₂ + FNO(g) → (*O)₂SiF(OH) + OH(NO)(g)", "notation": "A star marks an atom that is bound to the rest of the solid, a dot a dangling bond, and (g) one molecule or atom in the gas.", "surface": "α-quartz SiO₂(0001) with 9.7 geminal silanols per nm².", "molecules": ["FNO, nitrosyl fluoride"], "series": [{"series": "A molecule breaks one of a surface atom's bonds (the proton's relay: none; the surface: α-quartz SiO₂(0001) with 9.7 geminal silanols per nm²; the site: 1; the bond: to OH; the atom's end groups: (OH)₂; the atom's bonds to the solid: 2)", "what_changes": "the etchant", "here": "FNO"}], "method": {"slab": "The slab was cut from the bulk crystal, with five planes of Si. Its lowest layers are held at the bulk's places, and their cut bonds are capped with OH. Its top was annealed with the learned potential PET-MAD-S 1.6, and r²SCAN+rVV10 then chose among several forms. For this record DFT relaxed all but the 56 held atoms of the slab's 147 (Si₃₅H₂₈O₈₄), in a periodic cell of 12.88 by 12.88 Å at 120° (1.44 nm²) that is 25 Å high.", "dft": "Plane-wave PAW DFT, with a cutoff of 570 eV (around which the plane waves fade out), the Γ point alone, Gaussian smearing of 0.01 eV and a dipole correction. Each gas is one molecule in a box, at the same cutoff. Structures were converged on r²SCAN+rVV10's own forces, to 0.03 eV/Å unless a doubt says otherwise, by our optimiser, in which a learned potential only chooses the next point. Each energy is then a single point with a search for lower electronic states, magnetic ones included. The values in HSE06-D3(BJ), rev-vdW-DF2, RPBE and ωB97M-V are such single points on r²SCAN+rVV10's structures, and not those methods' own minima or saddles. RPBE has no dispersion term, so can put a state that dispersion binds, as it does a large adsorbed molecule, far too high.", "search": "Paths were searched with the potential PET-MAD (PET-MAD-S 1.6, learned from r²SCAN without spin), with D3(BJ) added. From 2 choices of reacting atoms it relaxed 179 poses with the bonds half made, tried to climb from 31 of them to saddles, and drove the bonds from 16 other starts, and found 26 paths, repeats included. 8 of the lowest paths were then tried in DFT. The record gives one that runs downhill from the gas if there is one, and otherwise the lowest, preferring those without side reactions. Each saddle has a negative curvature in DFT, and was followed down on both sides. A lower path, or another reaction altogether, may exist. Any barrier between the gas and the path's start wasn't searched for in DFT. Beside those counts, a second search from 35 new starts, with another learned potential, offered DFT two further paths. Paths that begin after some other reaction were refused. That was so for 5 of the first search's tries, so another reaction may come first. The lowest product was also sought by a second search, from new starts.", "clusters": "A value “on a cluster” is the slab's in ωB97M-V, plus the named method's less ωB97M-V's on H4FNO5Si, which is cut from each structure around the reacting atoms, with H on its 2 cut bonds. A gas is its own cluster. Those runs are the DFT code's, all-electron and scalar-relativistic, with the functionals in x2c-TZVPPall with added diffuse functions, and with no counterpoise correction. CCSD(T) is on restricted Hartree–Fock orbitals, with a frozen core and frozen natural orbitals, in x2c-TZVPPall, and MP2 adds the step to x2c-QZVPPall with diffuse functions, without extrapolating. Whatever the cluster leaves out, such as most of a molecule's binding by dispersion, stays the hybrid's. As a test of the cut, the change from r²SCAN+rVV10 to ωB97M-V in the barrier differs by 0.01 eV between cluster and slab, or 1% of that value. The lowest product has a cluster of its own, around its reacting atoms and any other changed bonds, which is cut from the surface before the step too. No test of that cut is given.", "zero_point_terms": "They are harmonic, from the vibrations of 10 atoms at and around the reacting bonds, with all the others held.", "warnings": "The optimiser's points go through the program's interface for dynamics, which can warn of a trajectory's energy whenever the search jumps to an unrelated structure. A real change of electronic state at a given structure shows against its single point, and is then listed as a doubt."}, "known_errors": ["Where 17 saddles from the same search were set against experiments, mostly for small molecules on silicon and metals, r²SCAN+rVV10's energy from the gas was off by 0.38 eV on average (70% of their mean size), and too low in 16. Against seven measured activation energies of eliminations from silanes, halodisilanes and germanes in the gas, r²SCAN+rVV10 with zero-point terms was off by 0.18 eV on average (8%), and missed our mark on the changes between like reactions (0.28 eV off, or about 100% of their mean size). On those molecules ωB97M-V (7%) and CCSD(T) (5%) met our marks. The highest step of one atom's removal didn't predict the measured activation energies of eight whole etches of Si and SiO₂, and missed our mark. Three of those, all by halogens or their atoms, had a stage for which no path to a stable product was found, and the other five were off by 0.8 eV on average (about 80%).", "In a random 44 steps with a whole barrier, a harder search from another seed moved that by a mean 0.04 eV (3%), and lowered no highest saddle by over 0.05 eV, but in two it found only a barrier 0.3 or 0.5 eV (5 or 48%) higher. Of eight with a partial or stray path, it lowered one by 1.05 eV (75% of those barriers' mean). Of 11 with no barrier, it gave a saddle in one. ", "Energies are electronic ones, extrapolated to no smearing, with no zero-point, thermal or entropy terms and no spin–orbit coupling. They hold for this slab and coverage, and the slab's size wasn't varied for this case."], "doubts": ["In this step both of the molecule's halves form new bonds. A step in which one atom is taken and the rest escapes as a radical wasn't searched, and may be easier."], "reacting_bonds": {"mechanism_searched": "The reacting Si atom gains F, and the O atom from which it parts gains NO.", "site_and_mechanism": "directly", "bonds_to_form": ["Si85–F148", "O140–N149"], "bonds_to_break": ["F148–N149", "Si85–O140"]}, "outcome": "Two saddles were found on the path.", "values": [{"quantity": "barrier", "definition": "The energy of saddle 2 less that of the path's start. It's the path's largest rise from a minimum to a later saddle. Each method takes its own largest such value, among the sound states that it calculated, so in CCSD(T) on a cluster and HSE06-D3(BJ) it's from the path's start to saddle 1.", "eV": {"r²SCAN+rVV10": 0.55, "CCSD(T) on a cluster": 0.71, "HSE06-D3(BJ)": 0.64, "rev-vdW-DF2": 0.56, "RPBE": 0.82, "ωB97M-V": 0.71}, "agreement": "The slab's 4 methods with dispersion span 0.16 eV, or 29% of r²SCAN+rVV10's value.", "zero_point_term_to_add_eV": {"r²SCAN+rVV10": 0.04}}, {"quantity": "saddle's energy from the gas", "definition": "The energy of saddle 2 less that of the reactants apart. It's negative where the saddle lies below the gas's level. Each method takes its own largest such value, among the sound states that it calculated, so in CCSD(T) on a cluster and HSE06-D3(BJ) it's from the reactants apart to saddle 1.", "eV": {"r²SCAN+rVV10": 0.22, "CCSD(T) on a cluster": 0.42, "HSE06-D3(BJ)": 0.45, "rev-vdW-DF2": 0.33, "RPBE": 0.91, "ωB97M-V": 0.43}, "agreement": "The slab's 4 methods with dispersion agree on the sign, and span 0.23 eV, or 105% of r²SCAN+rVV10's value. RPBE, without dispersion, has the same sign as r²SCAN+rVV10.", "zero_point_term_to_add_eV": {"r²SCAN+rVV10": 0.06}}, {"quantity": "reverse barrier", "definition": "The energy of saddle 2 less that of the path's end. It's the largest such rise on the way back from the path's end. Each method takes its own largest such value, among the sound states that it calculated, so in CCSD(T) on a cluster and HSE06-D3(BJ) it's from the path's end to saddle 1.", "eV": {"r²SCAN+rVV10": 0.84, "CCSD(T) on a cluster": 1.06, "HSE06-D3(BJ)": 1.07, "rev-vdW-DF2": 0.85, "RPBE": 1.15, "ωB97M-V": 1.01}, "agreement": "The slab's 4 methods with dispersion span 0.23 eV, or 27% of r²SCAN+rVV10's value.", "zero_point_term_to_add_eV": {"r²SCAN+rVV10": 0.01}}, {"quantity": "largest rise", "definition": "Each method's own largest rise from one state to a later one, between the reactants and the products, among the states that it calculated. In r²SCAN+rVV10 it's from the path's start to saddle 2.", "eV": {"r²SCAN+rVV10": 0.55, "CCSD(T) on a cluster": 0.71, "HSE06-D3(BJ)": 0.64, "rev-vdW-DF2": 0.56, "RPBE": 0.91, "ωB97M-V": 0.71}, "agreement": "The slab's 4 methods with dispersion span 0.16 eV, or 29% of r²SCAN+rVV10's value.", "zero_point_term_to_add_eV": {"r²SCAN+rVV10": 0.04}}, {"quantity": "adsorption energy", "definition": "The energy of the path's start less that of the reactants apart. It's negative where the gas binds, before it reacts. Only places near the reacting sites were searched.", "eV": {"r²SCAN+rVV10": -0.34, "CCSD(T) on a cluster": -0.29, "HSE06-D3(BJ)": -0.19, "rev-vdW-DF2": -0.23, "RPBE": 0.09, "ωB97M-V": -0.28}, "agreement": "The slab's 4 methods with dispersion agree on the sign, and span 0.15 eV, or 44% of r²SCAN+rVV10's value. RPBE, without dispersion, has the opposite sign to r²SCAN+rVV10.", "zero_point_term_to_add_eV": {"r²SCAN+rVV10": 0.02}}, {"quantity": "reaction energy", "definition": "The energy of the products apart less that of the reactants apart. It's negative where the step releases energy. The surface after was relaxed from this path's end, and may not be in its lowest form.", "eV": {"r²SCAN+rVV10": -0.2, "CCSD(T) on a cluster": -0.27, "HSE06-D3(BJ)": -0.26, "rev-vdW-DF2": -0.15, "RPBE": -0.28, "ωB97M-V": -0.23}, "agreement": "The slab's 4 methods with dispersion agree on the sign, and span 0.11 eV, or 55% of r²SCAN+rVV10's value. RPBE, without dispersion, has the same sign as r²SCAN+rVV10.", "zero_point_term_to_add_eV": {"r²SCAN+rVV10": 0.02}}, {"quantity": "reaction energy to the lowest product found", "definition": "The same equation's energy, to the lowest product of a separate search over sites and conformers, which a learned potential proposed and DFT relaxed. No path to that product was calculated. This case's series take this value. Its route or site: directly. In it Si85 is bonded to F148, O140, O78 and O77; F148 is bonded to Si85.", "eV": {"r²SCAN+rVV10": -0.3, "CCSD(T) on a cluster": -0.35, "HSE06-D3(BJ)": -0.35, "rev-vdW-DF2": -0.24, "RPBE": -0.33, "ωB97M-V": -0.32}, "agreement": "The slab's 4 methods with dispersion agree on the sign, and span 0.11 eV, or 37% of r²SCAN+rVV10's value. RPBE, without dispersion, has the same sign as r²SCAN+rVV10."}, {"quantity": "reaction energy before anything leaves", "definition": "The energy of the path's end less that of the reactants apart.", "eV": {"r²SCAN+rVV10": -0.63, "CCSD(T) on a cluster": -0.64, "HSE06-D3(BJ)": -0.62, "rev-vdW-DF2": -0.52, "RPBE": -0.24, "ωB97M-V": -0.58}, "agreement": "The slab's 4 methods with dispersion agree on the sign, and span 0.11 eV, or 17% of r²SCAN+rVV10's value. RPBE, without dispersion, has the same sign as r²SCAN+rVV10.", "zero_point_term_to_add_eV": {"r²SCAN+rVV10": 0.05}}, {"quantity": "desorption energy of what leaves", "definition": "The energy of the products apart less that of the path's end. It includes the surface's relaxation afterwards, and no barrier to it was searched for.", "eV": {"r²SCAN+rVV10": 0.43, "CCSD(T) on a cluster": 0.37, "HSE06-D3(BJ)": 0.36, "rev-vdW-DF2": 0.37, "RPBE": -0.04, "ωB97M-V": 0.35}, "agreement": "The slab's 4 methods with dispersion agree on the sign, and span 0.08 eV, or 19% of r²SCAN+rVV10's value. RPBE, without dispersion, has the opposite sign to r²SCAN+rVV10.", "zero_point_term_to_add_eV": {"r²SCAN+rVV10": -0.03}}], "rate_constants": {"about": "log₁₀ of rates in s⁻¹ over one saddle at one site, by harmonic transition-state theory. Each takes its method's energies, and r²SCAN+rVV10's quantum vibrations of the atoms that the zero-point terms cover, with those under 50 cm⁻¹ raised to that. The spread is that of the methods with dispersion. It isn't the whole error, since tunnelling, other paths, anharmonic motion and the other atoms' entropy are left out. None is given where a barrier is too low for the theory, or from a molecule that the method binds by under 3kT. They haven't been checked against measurements, and aren't rates of growth or etching.", "tables": [{"of": "From the gas over saddle 2. It's for a free site and an ideal gas at 1 Torr, and holds while adsorbed molecules mostly desorb again. None is given where they would mostly fill the site. In HSE06-D3(BJ) another of the path's rises is larger, so there the step can be slower than this.", "rates": [{"celsius": 25, "log10_per_second": {"r²SCAN+rVV10": -4.5, "CCSD(T) on a cluster": -7.5, "HSE06-D3(BJ)": -7.9, "rev-vdW-DF2": -6.4, "RPBE": -16.2, "ωB97M-V": -8.1}, "spread_in_decades": 3.6}, {"celsius": 250, "log10_per_second": {"r²SCAN+rVV10": -2.4, "CCSD(T) on a cluster": -4.1, "HSE06-D3(BJ)": -4.3, "rev-vdW-DF2": -3.5, "RPBE": -9.1, "ωB97M-V": -4.4}, "spread_in_decades": 2.0}, {"celsius": 600, "log10_per_second": {"r²SCAN+rVV10": -1.1, "CCSD(T) on a cluster": -2.1, "HSE06-D3(BJ)": -2.2, "rev-vdW-DF2": -1.7, "RPBE": -5.1, "ωB97M-V": -2.3}, "spread_in_decades": 1.2}]}, {"of": "From the path's start over saddle 2. The molecule can desorb instead, so this doesn't rank gases by how readily they react. In HSE06-D3(BJ) another of the path's rises is larger, so there the step can be slower than this.", "rates": [{"celsius": 25, "log10_per_second": {"r²SCAN+rVV10": 0.9, "CCSD(T) on a cluster": -1.4, "HSE06-D3(BJ)": -0.1, "rev-vdW-DF2": 0.8, "RPBE": null, "ωB97M-V": -1.8}, "spread_in_decades": 2.7}, {"celsius": 250, "log10_per_second": {"r²SCAN+rVV10": 5.0, "CCSD(T) on a cluster": 3.7, "HSE06-D3(BJ)": 4.4, "rev-vdW-DF2": 4.9, "RPBE": null, "ωB97M-V": 3.5}, "spread_in_decades": 1.5}, {"celsius": 600, "log10_per_second": {"r²SCAN+rVV10": 7.2, "CCSD(T) on a cluster": 6.4, "HSE06-D3(BJ)": null, "rev-vdW-DF2": null, "RPBE": null, "ωB97M-V": 6.2}}]}, {"of": "Backwards from the path's end over saddle 2. The molecule can desorb instead, so this doesn't rank gases by how readily they react. In HSE06-D3(BJ) another of the path's rises is larger, so there the step can be slower than this.", "rates": [{"celsius": 25, "log10_per_second": {"r²SCAN+rVV10": -3.2, "CCSD(T) on a cluster": -6.5, "HSE06-D3(BJ)": -6.5, "rev-vdW-DF2": -3.3, "RPBE": null, "ωB97M-V": -6.0}, "spread_in_decades": 3.3}, {"celsius": 250, "log10_per_second": {"r²SCAN+rVV10": 2.9, "CCSD(T) on a cluster": 1.1, "HSE06-D3(BJ)": 1.1, "rev-vdW-DF2": 2.9, "RPBE": null, "ωB97M-V": 1.4}, "spread_in_decades": 1.8}, {"celsius": 600, "log10_per_second": {"r²SCAN+rVV10": 6.2, "CCSD(T) on a cluster": 5.1, "HSE06-D3(BJ)": 5.1, "rev-vdW-DF2": 6.2, "RPBE": null, "ωB97M-V": 5.3}, "spread_in_decades": 1.1}]}]}, "notes": ["Where two minima follow each other on the path, the saddle between them wasn't located. They can differ in conformation or in bonding."], "states": {"about": "All of these are r²SCAN+rVV10's, unless a key names another method. An atom's number is its place in the cell, and a bonded neighbour is any atom within about 1.3 times the sum of the covalent radii, which at a saddle can be a mere contact. Energies count from the surface before the step, with any arriving gas far away. An imaginary wavenumber is from DFT's curvature along a direction that the optimiser's model gave, so its size is a lower limit. Stiff vibrations are the harmonic ones above 1300 cm⁻¹, of the atoms around the reacting bonds alone. A slab's gap and edges are those of the whole thin slab at its k-points, surface states and underside included, so they aren't the material's own. Where a molecule has no bound empty level, its LUMO is a state of its box. The dipole is the whole cell's, and is positive where its positive end is on top.", "in_order": [{"state": "the surface before the step", "is": "a minimum", "lengths_Å": {"Si85–O140": 1.62}, "stiff_vibrations_per_cm": [3461, 3602], "bonded_neighbours_Å": {"Si85": "O140 1.62, O78 1.62, O77 1.62, O120 1.64", "O140": "H147 0.98, Si85 1.62"}, "bader_charges_e": {"Si85": 3.35, "O140": -1.5}, "gap_eV": {"r²SCAN+rVV10": 6.47, "HSE06-D3(BJ)": 7.65}, "band_edges_from_the_vacuum_eV": {"r²SCAN+rVV10": {"highest_filled": -8.38, "lowest_empty": -1.91}, "HSE06-D3(BJ)": {"highest_filled": -9.3, "lowest_empty": -1.64}}, "dipole_e_Å": -0.06}, {"state": "the arriving gas", "is": "a molecule of NOF", "lengths_Å": {"F148–N149": 1.54}, "stiff_vibrations_per_cm": [1940], "bonded_neighbours_Å": {"F148": "N149 1.54", "N149": "O150 1.13, F148 1.54"}, "bader_charges_e": {"F148": -0.39, "N149": 0.81}, "homo_lumo_gap_eV": {"r²SCAN+rVV10": 4.05, "HSE06-D3(BJ)": 5.61}}, {"state": "the path's start", "is": "a minimum", "energy_eV": -0.34, "lengths_Å": {"Si85–F148": 3.19, "O140–N149": 3.52, "F148–N149": 1.59, "Si85–O140": 1.62}, "stiff_vibrations_per_cm": [1992, 3441, 3571], "bonded_neighbours_Å": {"Si85": "O78 1.61, O140 1.62, O77 1.62, O120 1.64", "O140": "H147 0.98, Si85 1.62", "F148": "N149 1.59", "N149": "O150 1.12, F148 1.59"}, "bader_charges_e": {"Si85": 3.35, "O140": -1.5, "F148": -0.44, "N149": 0.85, "sum over the atoms from the gas": -0.01}, "gap_eV": {"r²SCAN+rVV10": 3.32, "HSE06-D3(BJ)": 4.92}, "dipole_e_Å": 0.25}, {"state": "saddle 1", "is": "a saddle", "energy_eV": 0.13, "lengths_Å": {"Si85–F148": 2.0, "O140–N149": 2.1, "F148–N149": 1.9, "Si85–O140": 1.67}, "angles_deg": {"N149–F148–Si85": 96, "O140–Si85–F148": 78, "F148–N149–O140": 70, "Si85–O140–N149": 100}, "imaginary_wavenumber_per_cm": 106, "stiff_vibrations_per_cm": [2089, 3491, 3638], "bonded_neighbours_Å": {"Si85": "O78 1.63, O120 1.65, O140 1.67, O77 1.68, F148 2.00", "O140": "H147 0.98, Si85 1.67", "F148": "Si85 2.00", "N149": "O150 1.10"}, "bader_charges_e": {"Si85": 3.36, "O140": -1.35, "F148": -0.66, "N149": 0.92}, "gap_eV": {"r²SCAN+rVV10": 2.93, "HSE06-D3(BJ)": 4.24}, "dipole_e_Å": 0.36}, {"state": "intermediate 1", "is": "a minimum", "energy_eV": 0.06, "lengths_Å": {"Si85–F148": 1.78, "O140–N149": 1.96, "F148–N149": 2.16, "Si85–O140": 1.71}}, {"state": "intermediate 2", "is": "a minimum", "energy_eV": 0.02, "lengths_Å": {"Si85–F148": 1.71, "O140–N149": 1.92, "F148–N149": 2.75, "Si85–O140": 1.73}}, {"state": "saddle 2", "is": "a saddle", "energy_eV": 0.22, "lengths_Å": {"Si85–F148": 1.68, "O140–N149": 1.79, "F148–N149": 2.89, "Si85–O140": 1.8}, "angles_deg": {"N149–F148–Si85": 90, "O140–Si85–F148": 80, "F148–N149–O140": 51, "Si85–O140–N149": 138}, "imaginary_wavenumber_per_cm": 87, "stiff_vibrations_per_cm": [1307, 2064, 3319, 3721], "bonded_neighbours_Å": {"Si85": "O120 1.66, O78 1.66, O77 1.70, O140 1.80, F148 1.68", "O140": "H147 0.98, Si85 1.80", "F148": "Si85 1.68", "N149": "O150 1.11"}, "bader_charges_e": {"Si85": 3.37, "O140": -1.15, "F148": -0.86, "N149": 0.87}, "gap_eV": {"r²SCAN+rVV10": 2.69, "HSE06-D3(BJ)": 4.13}, "dipole_e_Å": 0.35}, {"state": "the path's end", "is": "a minimum", "energy_eV": -0.63, "lengths_Å": {"Si85–F148": 1.59, "O140–N149": 1.49, "F148–N149": 3.43, "Si85–O140": 3.6}, "stiff_vibrations_per_cm": [1332, 1805, 3267, 3395], "bonded_neighbours_Å": {"Si85": "F148 1.59, O78 1.61, O77 1.61, O120 1.61", "O140": "H147 0.99, N149 1.49", "F148": "Si85 1.59", "N149": "O150 1.15, O140 1.49"}, "bader_charges_e": {"Si85": 3.36, "O140": -0.82, "F148": -0.87, "N149": 0.63}, "gap_eV": {"r²SCAN+rVV10": 3.52, "HSE06-D3(BJ)": 5.08}, "dipole_e_Å": -0.1}, {"state": "the surface after the step", "is": "a minimum", "lengths_Å": {"Si85–F148": 1.58}, "stiff_vibrations_per_cm": [3526], "bonded_neighbours_Å": {"Si85": "F148 1.58, O77 1.61, O78 1.61, O120 1.62", "F148": "Si85 1.58"}, "bader_charges_e": {"Si85": 3.36, "F148": -0.87}, "gap_eV": {"r²SCAN+rVV10": 6.28, "HSE06-D3(BJ)": 7.47}, "band_edges_from_the_vacuum_eV": {"r²SCAN+rVV10": {"highest_filled": -8.22, "lowest_empty": -1.95}, "HSE06-D3(BJ)": {"highest_filled": -9.15, "lowest_empty": -1.68}}, "dipole_e_Å": -0.09}, {"state": "the leaving gas", "is": "a molecule of NHO₂", "lengths_Å": {"O140–N149": 1.45}, "stiff_vibrations_per_cm": [1775, 3749], "bonded_neighbours_Å": {"O140": "H147 0.97, N149 1.45", "N149": "O150 1.16, O140 1.45"}, "bader_charges_e": {"O140": -0.73, "N149": 0.59}, "homo_lumo_gap_eV": {"r²SCAN+rVV10": 3.55, "HSE06-D3(BJ)": 5.13}}]}, "structures": {"about": "Positions in Å of the reacting groups and the atoms that hold them, with the vacuum along +z. The minima and saddles are r²SCAN+rVV10's. The slab is periodic in its plane, so two bonded atoms may be printed a cell apart.", "the path's start": "O77 -4.88 10.09 12.99; O78 -2.71 11.31 13.76; Si85 -3.95 10.44 14.28; O120 -4.88 11.33 15.29; O140 -3.24 9.19 15.02; H147 -3.64 8.31 15.17; F148 -2.15 11.86 16.50; N149 -3.25 11.58 17.62; O150 -3.19 10.51 17.95", "saddle 1": "O77 -4.91 10.13 13.12; O78 -2.68 11.15 13.66; Si85 -3.95 10.49 14.45; O120 -5.01 11.43 15.28; O140 -3.58 8.96 15.02; H147 -4.09 8.14 14.90; F148 -2.78 10.89 16.01; N149 -3.29 9.39 17.06; O150 -2.37 8.89 17.41", "saddle 2": "O77 -4.86 10.03 13.21; O78 -2.75 11.16 13.71; Si85 -3.95 10.41 14.59; O120 -4.81 11.62 15.33; O140 -4.73 9.02 15.42; H147 -5.47 8.56 14.95; F148 -2.75 10.03 15.70; N149 -4.48 8.05 16.91; O150 -3.56 8.34 17.44", "the path's end": "O77 -4.96 10.17 13.08; O78 -2.62 11.22 13.69; Si85 -3.92 10.48 14.27; O120 -4.54 11.41 15.44; O140 -6.30 10.15 16.96; H147 -7.07 10.25 16.36; F148 -3.42 9.12 14.91; N149 -6.07 8.68 17.03; O150 -5.13 8.44 17.65"}, "run_times": ["search for the step's paths with the learned potential PET-MAD and D3(BJ) (150 atoms): 9,023 s on 16 vCPUs (AMD EPYC).", "starts for a second search with the learned potential PET-MAD and D3(BJ) (150 atoms): 826 s on 8 vCPUs (AMD EPYC).", "searches for saddles and their ends with a learned potential, and not DFT (150 atoms): 62 s on one shared H100.", "single points on a second search's paths with the learned potential PET-MAD and D3(BJ) (150 atoms): 213 s on 4 vCPUs (AMD EPYC).", "r²SCAN+rVV10 relaxation, with the learned potential PET-MAD choosing the steps, 9 runs (146 to 150 atoms): 51 to 149 s each on 16 vCPUs (AMD EPYC, Intel Xeon).", "r²SCAN+rVV10 single point, with a search for lower electronic states, 15 runs (146 to 150 atoms): 60 to 180 s each on 16 vCPUs (AMD EPYC, Intel Xeon).", "r²SCAN+rVV10 relaxation of a molecule in the DFT code, with the learned potential PET-MAD choosing the steps, 2 runs (3 to 4 atoms): 26 to 39 s each on 8 vCPUs (AMD EPYC).", "r²SCAN+rVV10 single point of a molecule in the DFT code, with a search for lower electronic states, 2 runs (3 to 4 atoms): 22 to 28 s each on 8 vCPUs (AMD EPYC).", "r²SCAN+rVV10 search for saddles and their ends in the DFT code, with the learned potential PET-MAD choosing the steps (150 atoms): 2,160 s on 16 vCPUs (AMD EPYC).", "search for the lowest product with the learned potential PET-MAD and D3(BJ) (150 atoms): 474 s on 16 vCPUs (AMD EPYC).", "first guesses at the step's saddles with the learned potential PET-MAD and D3(BJ) (150 atoms): 519 s on 16 vCPUs (AMD EPYC).", "relaxations with a learned potential, and not DFT (146 atoms): 23 s on one shared H100.", "checks of the proposed structures with the learned potential PET-MAD and D3(BJ) (150 atoms): 48 s on 8 vCPUs (AMD EPYC).", "rev-vdW-DF2 single point, with a search for lower electronic states, 2 runs (146 to 147 atoms): 58 to 62 s each on 16 vCPUs (AMD EPYC).", "RPBE single point, with a search for lower electronic states, 2 runs (146 to 147 atoms): 36 to 42 s each on 16 vCPUs (AMD EPYC).", "HSE06-D3(BJ) single point, with a search for lower electronic states, 2 runs (146 to 147 atoms): 12 to 16 s each on one H200.", "ωB97M-V single point, with a search for lower electronic states, 2 runs (146 to 147 atoms): 23 to 38 s each on one H200.", "rev-vdW-DF2 single point of a molecule in the DFT code, with a search for lower electronic states, 2 runs (3 to 4 atoms): 15 to 25 s each on 8 vCPUs (AMD EPYC).", "RPBE single point of a molecule in the DFT code, with a search for lower electronic states, 2 runs (3 to 4 atoms): 7 to 11 s each on 8 vCPUs (AMD EPYC).", "HSE06-D3(BJ) single point of a molecule in the DFT code, with a search for lower electronic states, 2 runs (3 to 4 atoms): 19 to 26 s each on 8 vCPUs (AMD EPYC).", "ωB97M-V single point of a molecule in the DFT code, with a search for lower electronic states, 2 runs (3 to 4 atoms): 43 to 71 s each on 8 vCPUs (AMD EPYC).", "rev-vdW-DF2 single points on 5 structures in the DFT code, with a search for lower electronic states (150 atoms): 282 s on 16 vCPUs (Intel Xeon).", "RPBE single points on 5 structures in the DFT code, with a search for lower electronic states (150 atoms): 254 s on 16 vCPUs (AMD EPYC).", "HSE06-D3(BJ) single points on 5 structures in the DFT code, with a search for lower electronic states (150 atoms): 93 s on one H200.", "ωB97M-V single points on 5 structures in the DFT code, with a search for lower electronic states (150 atoms): 160 s on one H200.", "r²SCAN+rVV10 force constants by finite differences in the DFT code, 6 runs (146 to 150 atoms): 415 to 691 s each on 16 vCPUs (AMD EPYC).", "r²SCAN+rVV10 force constants by finite differences in the DFT code, 2 runs (3 to 4 atoms): 52 to 91 s each on 8 vCPUs (AMD EPYC).", "single points of a molecule or a capped cluster in HSE06-D3(BJ), ωB97M-V, r²SCAN+rVV10, in a triple-zeta basis, in the DFT code, 9 runs (3 to 12 atoms): 3 to 9 s each on 8 vCPUs (AMD EPYC, AMD EPYC 9755, Intel Xeon).", "CCSD(T) of a molecule or a capped cluster in a triple-zeta basis, with MP2 in a quadruple-zeta one, in the DFT code, 5 runs (3 to 9 atoms): 5 to 43 s each on 8 vCPUs (AMD EPYC, AMD EPYC 9755).", "CCSD(T) of a molecule or a capped cluster in a triple-zeta basis, with MP2 in a quadruple-zeta one, in the DFT code, 4 runs (12 atoms): 42 to 56 s each on 16 vCPUs (AMD EPYC)."]}